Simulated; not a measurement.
{"subject": "A step of wet etching: the W–O bond of WO₂(OH)–OWO₂OH, attacked in water by H₃O⁺ (hydrolysis), with 4 further water molecules", "context": "The cluster is a free molecule that stands for one site of WO₃, as on the metal in an oxidising bath, with no lattice to hold it. A metal starts with at most four neighbours here, fewer than it has in many solids, and so may react far more easily than its film. Its levels include its uptake of water, which is taken to be fast, so they aren't like for like with a nonmetal's. It can take up only the case's own few waters, which it shares with any second metal, so it may still have too few. The etchant is met in acid baths. Clusters and etchants are crossed systematically, so this needn't be a workable etch, and one step's rate isn't a film's etch rate.", "cluster_smiles": "[O]=[W](=[O])([OH])[O:2][W:1](=[O])(=[O])[OH]", "etchant_smiles": "[OH3+:3]", "numbered_atoms": "1 is the centre, 2 leaves it, and 3 or an atom like it attacks. Protons on N, O, S and halogens are free to move, so the names are of the starting forms.", "total_charge": 1, "method": {"search": "A learned potential (OrbMol-v2), with a correction for the solvent that we fitted to DFT, searched at random for the complexes, intermediates and saddles, with protons passing directly or by way of the other molecules. It kept only paths on which the named etchant breaks the named bond, though a water may bind the centre too, and which leave the cluster's other bonds whole. So an attack by another of the molecules, on another bond or on a capping group may be faster. It also left out structures with a further bridge to a metal, which can be much lower. Most of that search ran on a quicker network that we taught to copy the potential, which then refined the lowest. A second search tried more of the waters on each metal, and other ways of sharing them and their protons, at the minima and saddles of the likelier paths, and a third did so again at those that then seemed to decide the barrier. DFT converged those that seemed clearly lower, and ωB97M-V chose among them. B3LYP-D4 binds each of a metal's ligands about 10 kJ/mol more weakly than ωB97M-V. That, and its liking for H₃O⁺, were then allowed for in choosing those forms, the paths and the side wells. All structures are closed shells, so no path by way of radicals, or of the solid's own electrons and holes, was searched.", "structures_and_vibrations": "B3LYP-D4 in PySCF, in a C-PCM continuum of water with SMD's radii (but at least 2 Å for metals), then converged the lowest candidates, followed each saddle downhill to both its ends by relaxations in short steps, and gave the vibrations, by differences of its forces. Its basis is def2-SVP on H to F, and def2-TZVP on heavier atoms without the main groups' f functions, with diffuse functions on N, chalcogens and halogens. Every structure, vibration and energy here is from DFT or beyond. ", "energies": "Final energies are single points by PySCF, in the def2-TZVPD basis with density fitting, in SMD's continuum of water at 25 °C, with SMD18's radii for Br and I and at least 2 Å for each metal. Elements past Kr have def2's scalar-relativistic core potentials, and there is no other relativity, no spin–orbit coupling and no counterpoise correction. The second continuum is C-PCM, with 1.2 times the van der Waals radii (1.32 Å for H, and at least 2.4 Å for metals) and no surface tensions. The values in a vacuum are on the same structures. There most ions with two or more negative charges don't bind their last electrons, which only the basis holds in. CCSD(T) is a composite estimate of its basis limit in a vacuum, with ωB97M-V's solvation energy added: Hartree–Fock in quadruple zeta, MP2's correlation extrapolated from triple and quadruple zeta (both by PySCF), and Psi4's DLPNO-CCSD(T) less its local MP2 in triple zeta, with its normal cut-offs, but for a tight one on pairs and looser ones on triples. The bases are jun-cc-pV(n+d)Z for H, B to F and Al to Cl, cc-pwCVnZ for the d block, and aug-cc-pwCVnZ less its highest diffuse shell for the heavier p block, with core potentials from Cu on. The d block's outer cores and the heavier p block's d shells are correlated, and other cores are frozen. On 14 small reactions of ours, the local approximation was 0.014 eV (0.6% of their mean size) from canonical CCSD(T) on average, and at most 0.04 eV (3%), and bound every complex a little too weakly.", "charges_and_bond_orders": "Charges, Wiberg's bond orders (both in intrinsic atomic orbitals) and frontier levels are ωB97M-V's in SMD. Atoms are numbered by their lines in that point's own structure, and angles are in degrees.", "free_energies": "A free energy adds to each method's energy the zero-point and thermal terms of a rigid rotor and harmonic oscillator, with Grimme's free-rotor entropy for soft modes, at 1 mol/L. Each state is the lowest arrangement that was found for it, with no symmetry number or entropy of conformers, so values are for one bond. Changes of conformer and of hydrogen bonds, the moves of protons away from an intermediate's centre or within the reactants' and products' complexes, and a metal's uptake of water are all taken to be fast.", "barriers_and_rates": "The barrier is the largest rise in free energy along the path, from the separate reactants, their complex, or any intermediate that is reached before that rise's top. B3LYP-D4, with estimated thermal terms, judges which minima off the path are so reached. But where such a minimum seemed deep enough to raise the barrier, and its way in lay within about 30 kJ/mol of that top, ωB97M-V at 25 °C settles it for all methods. Every method's barrier is along the path that is lowest by ωB97M-V, which needn't be its own lowest. Rates are Eyring's, with no tunnelling or recrossing. The continuum is that of pure water at 25 °C at every temperature, which is a rough stand-in for a hot or concentrated bath, and its own entropy is counted in the energy. Bringing molecules together costs a gas's entropy here, so a barrier from the separate reactants probably grows too fast with temperature, by roughly 15 kJ/mol in 100 K, and these rates give no reliable activation energy."}, "known_errors": "These calculations missed their check against measurements, in every method. On 31 measured rates of molecules in water, ωB97M-V's barriers are 13 kJ/mol (17%) off on average, which is over a hundredfold in rate. It orders 49 of 53 clearly different pairs of molecules' rates rightly, but its differences are about as far off as the measured ones are large. Against 19 etch rates of Si, Ge and their compounds, each taken as one site's barrier, it's 27 kJ/mol (30%) off, and orders only 16 of 21 clear pairs rightly, so it doesn't predict selectivities. Its 22 activation energies are 30 kJ/mol (51%) too low on average. No molecule tested an oxidation, fluoride's attack on Si, or any bond of Si or Ge but Si–O, and nothing tested HfO₂, ZrO₂, a low-k film or any III–V compound but AlN. For metals, ωB97M-V's barriers are 15 kJ/mol (29%) too low on average for eight exchanges on dissolved Al and Ga. Against nine etch rates of metals' oxides they are 44 (54%) too low, and order only 8 of 14 clear pairs rightly. Water's own path also runs in such a bath, so a barrier above water's doesn't mean that this etchant slows the step. In our own tests, three new searches in place of the one, with an earlier and less thorough way of following them up, moved 102 barriers by 4 kJ/mol (6%) on average, 13 of them by over 10, and by at most 26. Converging and vibrating the structures again in a triple-zeta basis on every atom moved 21 smaller cases' barriers by 1.2 kJ/mol (1.4%) on average, and by at most 4. The forces leave out the grid's response. Adding it, on a finer grid, moved 34 structures' free energies by 0.3 kJ/mol on average (0.4% of a typical barrier), and by at most 3.", "separate_reactants": {"about": "The zero of every level is the cluster alone at 1 mol/L, and the etchant together with its waters at 1 mol/L, each in the continuum. Its metal has taken up no more water there, so the other levels include any that it then binds.", "cluster": {"centre": "W6", "centre's_charge": 2.16, "centre's_neighbours": [{"atoms": "W6–O5", "group": "O(W), which leaves", "length_ang": 1.892, "bond_order": 0.8, "charge": -0.81, "hydrogen_bonds_accepted": 0}, {"atoms": "W6–O7", "group": "OH", "length_ang": 1.877, "bond_order": 0.91, "charge": -0.78, "hydrogen_bonds_accepted": 0, "angle_from_the_leaving_atom": 113}, {"atoms": "W6–O8", "group": "O", "length_ang": 1.726, "bond_order": 1.68, "charge": -0.71, "hydrogen_bonds_accepted": 0, "angle_from_the_leaving_atom": 110}, {"atoms": "W6–O9", "group": "O", "length_ang": 1.725, "bond_order": 1.69, "charge": -0.71, "hydrogen_bonds_accepted": 0, "angle_from_the_leaving_atom": 109}], "highest_filled_eV": -11.31, "lowest_empty_eV": 0.129, "imaginary_modes_counted_as_real_per_cm": ["20i"]}, "etchant_with_its_waters": {"molecules": "H₃O⁺ + 4 H₂O", "highest_filled_eV": -11.973}}, "mechanism": "hydrolysis, in which the metal's uptake of water isn't counted as a step of its own", "lowest_path_found": [{"point": "the reactants' complex", "molecules": "W₂H₁₁O₁₁⁺ + H₂O", "free_energy_at_25_C_kJ_per_mol": {"ωB97M-V": -34.3, "PBE0-D3(BJ)": -11.6, "r²SCAN-D4": -33.7, "LC-ωPBE-D3(BJ)": -35.1, "ωB97M-V in C-PCM": -65.0}, "energy_without_thermal_terms_by_ωB97M-V_kJ_per_mol": -116.8, "centre": "W6", "centre's_charge": 2.14, "centre's_neighbours": [{"atoms": "W6–O5", "group": "O(W), which leaves", "length_ang": 1.861, "bond_order": 0.95, "charge": -0.79, "hydrogen_bonds_accepted": 0}, {"atoms": "W6–O7", "group": "OH", "length_ang": 1.888, "bond_order": 0.93, "charge": -0.74, "hydrogen_bonds_accepted": 0, "angle_from_the_leaving_atom": 98}, {"atoms": "W6–O8", "group": "O", "length_ang": 1.711, "bond_order": 1.84, "charge": -0.58, "hydrogen_bonds_accepted": 0, "angle_from_the_leaving_atom": 102}, {"atoms": "W6–O9", "group": "OH", "length_ang": 1.908, "bond_order": 0.86, "charge": -0.78, "hydrogen_bonds_accepted": 0, "angle_from_the_leaving_atom": 152}, {"atoms": "W6–O12", "group": "OH₂", "length_ang": 2.202, "bond_order": 0.32, "charge": -0.69, "hydrogen_bonds_accepted": 1, "angle_from_the_leaving_atom": 79}, {"atoms": "W6–O13", "group": "OH₂", "length_ang": 2.311, "bond_order": 0.23, "charge": -0.74, "hydrogen_bonds_accepted": 0, "angle_from_the_leaving_atom": 80}]}, {"point": "saddle 1", "what": "Between the two ends of its descents, W6–O5 breaks.", "unstable_mode_per_cm": "28i", "that_mode_mostly_changes": ["O5–W6"], "free_energy_at_25_C_kJ_per_mol": {"ωB97M-V": 7.9, "PBE0-D3(BJ)": 26.4, "r²SCAN-D4": 9.4, "LC-ωPBE-D3(BJ)": 6.9, "ωB97M-V in C-PCM": -14.2}, "energy_without_thermal_terms_by_ωB97M-V_kJ_per_mol": -70.0, "centre": "W6", "centre's_charge": 2.11, "centre's_neighbours": [{"atoms": "W6–O5", "group": "O(W), which leaves", "length_ang": 3.11, "bond_order": 0.04, "charge": -0.66, "hydrogen_bonds_accepted": 1}, {"atoms": "W6–O7", "group": "O", "length_ang": 1.722, "bond_order": 1.72, "charge": -0.68, "hydrogen_bonds_accepted": 0, "angle_from_the_leaving_atom": 175}, {"atoms": "W6–O8", "group": "OH", "length_ang": 1.911, "bond_order": 0.83, "charge": -0.81, "hydrogen_bonds_accepted": 0, "angle_from_the_leaving_atom": 72}, {"atoms": "W6–O9", "group": "O", "length_ang": 1.746, "bond_order": 1.59, "charge": -0.69, "hydrogen_bonds_accepted": 1, "angle_from_the_leaving_atom": 80}, {"atoms": "W6–O10", "group": "OH₂", "length_ang": 2.243, "bond_order": 0.28, "charge": -0.74, "hydrogen_bonds_accepted": 0, "angle_from_the_leaving_atom": 82}, {"atoms": "W6–O13", "group": "OH", "length_ang": 1.958, "bond_order": 0.69, "charge": -0.79, "hydrogen_bonds_accepted": 1, "angle_from_the_leaving_atom": 72}]}, {"point": "the products' complex", "molecules": "WH₇O₆⁺ + WH₆O₆", "free_energy_at_25_C_kJ_per_mol": {"ωB97M-V": -9.6, "PBE0-D3(BJ)": 15.0, "r²SCAN-D4": -4.8, "LC-ωPBE-D3(BJ)": -9.9, "ωB97M-V in C-PCM": -42.7}, "energy_without_thermal_terms_by_ωB97M-V_kJ_per_mol": -85.6, "centre": "W6", "centre's_charge": 2.09, "centre's_neighbours": [{"atoms": "W6–O5", "group": "OH(W), which leaves", "length_ang": 6.267, "bond_order": 0, "charge": -0.78, "hydrogen_bonds_accepted": 0}, {"atoms": "W6–O7", "group": "OH", "length_ang": 1.979, "bond_order": 0.64, "charge": -0.8, "hydrogen_bonds_accepted": 1}, {"atoms": "W6–O8", "group": "O", "length_ang": 1.727, "bond_order": 1.73, "charge": -0.68, "hydrogen_bonds_accepted": 0}, {"atoms": "W6–O9", "group": "OH", "length_ang": 1.928, "bond_order": 0.8, "charge": -0.82, "hydrogen_bonds_accepted": 0}, {"atoms": "W6–O10", "group": "OH₂", "length_ang": 2.317, "bond_order": 0.22, "charge": -0.72, "hydrogen_bonds_accepted": 0}, {"atoms": "W6–O11", "group": "O", "length_ang": 1.75, "bond_order": 1.54, "charge": -0.71, "hydrogen_bonds_accepted": 1}, {"atoms": "W6–O14", "group": "OH₂", "length_ang": 2.308, "bond_order": 0.23, "charge": -0.74, "hydrogen_bonds_accepted": 0}]}], "barrier": {"at_25_C_kJ_per_mol": {"ωB97M-V": 42.1, "PBE0-D3(BJ)": 38.0, "r²SCAN-D4": 43.1, "LC-ωPBE-D3(BJ)": 42.0, "ωB97M-V in C-PCM": 50.8}, "range_over_the_methods_kJ_per_mol": 12.8, "that_range_as_percent_of_ωB97M-V's_barrier": 30, "by_ωB97M-V_it_runs": "from the reactants' complex to saddle 1", "its_parts_by_ωB97M-V_kJ_per_mol": {"energy_in_a_vacuum": 16.7, "the_continuum": 30.1, "zero_point_energy": -3.8, "thermal_enthalpy": -1.0, "minus_T_times_entropy": 0.3}, "the_same_rise_by_the_structures'_B3LYP-D4_kJ_per_mol": 39.2}, "rates": [{"celsius": 25, "barrier_by_ωB97M-V_kJ_per_mol": 42.1, "log10_of_the_rate_per_second_with_1_mol_per_L_of_etchant": {"ωB97M-V": 5.4, "PBE0-D3(BJ)": 6.1, "r²SCAN-D4": 5.2, "LC-ωPBE-D3(BJ)": 5.4, "ωB97M-V in C-PCM": 3.9}}, {"celsius": 80, "barrier_by_ωB97M-V_kJ_per_mol": 42.5, "log10_of_the_rate_per_second_with_1_mol_per_L_of_etchant": {"ωB97M-V": 6.6, "PBE0-D3(BJ)": 7.1, "r²SCAN-D4": 6.4, "LC-ωPBE-D3(BJ)": 6.6, "ωB97M-V in C-PCM": 5.3}}, {"celsius": 160, "barrier_by_ωB97M-V_kJ_per_mol": 43.3, "log10_of_the_rate_per_second_with_1_mol_per_L_of_etchant": {"ωB97M-V": 7.7, "PBE0-D3(BJ)": 6.2, "r²SCAN-D4": 7.6, "LC-ωPBE-D3(BJ)": 7.8, "ωB97M-V in C-PCM": 6.7}}], "net_reaction": {"about": "That bond's reaction with the neutral reagent, between separate molecules in the continuum with no explicit water, each at 1 mol/L but for water, which is pure. Against eight measured equilibria, ωB97M-V's net reactions are 28 kJ/mol (109%) too favourable for the four in which HF replaces a borate's OH, and 6 (47%) off on average for the rest.", "smiles": "O + [O]=[W](=[O])([OH])[O][W](=[O])(=[O])[OH] >> [O]=[W](=[O])([OH])[OH] + [O]=[W](=[O])([OH])[OH]", "free_energy_at_25_C_kJ_per_mol": {"ωB97M-V": 1.2, "PBE0-D3(BJ)": 3.6, "r²SCAN-D4": 1.2, "LC-ωPBE-D3(BJ)": 4.3, "CCSD(T)": 12.2, "ωB97M-V in C-PCM": -3.8}, "energy_without_thermal_terms_by_ωB97M-V_kJ_per_mol": 19.2}, "starts_in_the_search": 10266, "doubts": ["Some of these results are doubtful; see the notes after them."], "series": ["MO₂(OH)–OMO₂OH, in which what changes is the element M", "WO₂(OH)–OWO₂OH with each etchant"], "structures_ang": {"the separate cluster": ["O -0.228 2.588 -0.839", "W -0.956 1.049 -1.123", "O -0.570 0.574 -2.736", "O -2.811 1.260 -0.918", "O -0.239 -0.227 0.076", "W 1.154 -0.671 1.278", "O 2.332 -1.953 0.576", "O 2.083 0.738 1.639", "O 0.449 -1.233 2.748", "H -3.438 0.774 -1.482", "H 2.223 -2.899 0.780"], "the reactants' complex": ["O 1.992 -1.240 -2.601", "W 1.479 -1.264 -0.950", "O 0.433 -2.664 -0.847", "O 3.113 -1.947 -0.200", "O 0.019 0.049 -1.048", "W -1.746 0.593 -0.815", "O -2.450 -0.136 -2.407", "O -1.689 2.223 -1.332", "O -3.363 0.681 0.193", "O 1.105 2.629 0.843", "O 1.052 -0.979 1.361", "O -0.903 1.009 1.177", "O -1.888 -1.553 0.031", "O 2.495 0.701 -0.464", "H 3.192 -2.056 0.761", "H -3.607 0.033 0.874", "H 0.885 3.407 0.304", "H 1.559 2.974 1.630", "H 0.831 -1.816 1.799", "H 0.287 -0.385 1.518", "H -2.556 -1.100 -2.487", "H -0.157 1.692 1.134", "H -1.539 1.304 1.851", "H -1.161 -2.161 -0.251", "H -2.725 -2.035 -0.063", "H 1.992 1.421 -0.001", "H 3.350 0.621 -0.011"], "saddle 1": ["O -3.288 -0.357 -0.687", "W -1.451 -0.702 -1.001", "O -1.346 -0.584 -2.718", "O -1.558 -1.585 1.081", "O -0.720 0.756 -0.402", "W 1.336 0.912 1.926", "O 2.546 1.108 3.135", "O 0.142 2.393 2.102", "O 0.246 -0.303 2.547", "O 2.362 2.308 0.502", "O -2.039 -2.862 -1.305", "O 1.086 2.340 -1.760", "O 2.080 -0.275 0.557", "O 0.429 -1.678 -0.793", "H -2.431 -1.532 1.503", "H -0.909 -1.145 1.701", "H 2.515 3.215 0.817", "H 1.933 2.377 -0.415", "H -1.670 -3.326 -2.076", "H -1.983 -3.477 -0.553", "H 0.394 3.286 1.817", "H 0.361 1.763 -1.430", "H 1.523 1.828 -2.459", "H 2.804 0.063 0.004", "H 1.125 -1.171 -0.241", "H -3.951 -0.730 -1.293", "H 0.466 -2.621 -0.561"], "the products' complex": ["O 0.038 0.354 2.214", "W 1.640 -0.247 1.909", "O 2.699 0.989 2.483", "O 0.722 -1.877 0.716", "O 1.900 -1.534 3.280", "W -2.047 -0.147 -1.386", "O -0.169 0.393 -1.696", "O -2.365 -0.918 -2.899", "O -3.881 0.255 -0.946", "O -2.286 1.971 -2.293", "O -1.677 -1.449 -0.277", "O 3.384 -1.386 0.945", "O 1.751 0.523 -0.061", "O -1.743 1.279 0.404", "H 1.259 -2.340 0.053", "H -4.046 0.731 -0.117", "H -1.650 2.244 -2.976", "H -1.101 0.961 1.087", "H -3.170 2.165 -2.648", "H 0.952 0.463 -0.715", "H 1.295 -2.293 3.338", "H 4.051 -1.720 1.569", "H 0.094 0.656 -2.592", "H 2.157 1.401 -0.150", "H 3.869 -0.918 0.245", "H -1.482 2.186 0.178", "H -0.195 -1.742 0.336"]}, "notes_on_the_results": {"doubts": ["For saddle 1: the surface is so flat that the vibrations don't confirm it as a saddle."]}, "run_times": ["search by a learned potential (OrbMol-v2) plus a model of solvation (27 atoms): 725 s on 32 vCPUs (AMD EPYC).", "convergence of saddles, with the descents to their ends, by B3LYP-D4 in C-PCM water, in PySCF, 4 runs (27 atoms): 386 to 940 s each on 16 vCPUs (AMD EPYC, Intel Xeon).", "relaxation of the lowest candidates by B3LYP-D4 in C-PCM water, in PySCF, 6 runs (27 atoms): 281 to 785 s each on 16 vCPUs (AMD EPYC, Intel Xeon).", "search by a learned potential (OrbMol-v2) plus a model of solvation, 5 runs (11 to 27 atoms): 97 to 995 s each on 16 vCPUs (AMD EPYC, Intel Xeon).", "vibrations by B3LYP-D4 in C-PCM water, in PySCF, 6 runs (27 atoms): 715 to 1,610 s each on 32 vCPUs (AMD EPYC, Intel Xeon).", "def2-TZVPD single points in PySCF, in four functionals in SMD water, and in ωB97M-V also in C-PCM and a vacuum, 9 runs (27 atoms): 951 to 1,467 s each on 8 vCPUs (AMD EPYC, Intel Xeon).", "relaxation of the lowest candidates by B3LYP-D4 in C-PCM water, in PySCF (11 atoms): 675 s on 8 vCPUs (Intel Xeon).", "vibrations by B3LYP-D4 in C-PCM water, in PySCF (11 atoms): 156 s on 16 vCPUs (AMD EPYC).", "relaxation of the lowest candidates by B3LYP-D4 in C-PCM water, in PySCF, 3 runs (3 to 16 atoms): 17 to 140 s each on 4 vCPUs (AMD EPYC).", "vibrations by B3LYP-D4 in C-PCM water, in PySCF, 3 runs (3 to 16 atoms): 7 to 362 s each on 4 vCPUs (AMD EPYC).", "search by a learned potential (OrbMol-v2) plus a model of solvation, 2 runs (3 to 7 atoms): 10 to 144 s each on 4 vCPUs (AMD EPYC).", "def2-TZVPD single points in PySCF, in four functionals in SMD water, and in ωB97M-V also in C-PCM and a vacuum, 4 runs (3 to 16 atoms): 18 to 511 s each on 4 vCPUs (AMD EPYC)."]}